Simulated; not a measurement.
{"formula": "Bi5CuS8", "space_group": "C2", "property": "relaxed structure and formation energy", "method": {"name": "r²SCAN", "program": "dft", "known_error": "On compounds other than oxides and halides in our tests, it missed measured formation enthalpies by 0.06 eV per atom and volumes by 1.6% on average. Its competing phases and elements may have used any of our builds. Put on one zero, their energies agreed within 0.13 meV per atom in nine of ten, but about one magnetic run in fifty ended in another state."}, "notes": ["A learned potential took the relaxation's first steps, and DFT finished it. No distortion of lower symmetry was looked for, except any that an order of spins or orbitals brings, so the crystal may be unstable against one.", "The hull is built from a list of measured and predicted phases of these elements, in the same method. Most of those were relaxed by a learned potential and then loosely by DFT, which in a few left the potential's cell as it was.", "In our tests the cohesive energies of 22 transition metals missed by 0.4 eV per atom on average, and a compound carries its elements' errors in proportion.", "Without spin–orbit coupling, which lowers free atoms of Tl, Pb, Bi and Po, the cohesive energy is too high.", "A label such as Bi1 counts that element's sites, in the structure's order.", "The formation energy is relative to rhombohedral Bi, fcc Cu and orthorhombic S₈.", "Our list of phases has no other structure of this formula, so none was compared.", "The relaxed crystal is itself among the listed phases, one from the Materials Project.", "r²SCAN puts Cu's and Ag's filled d levels too high, so such a compound's gap is typically 0.6 to 1.1 eV too narrow, and can close.", "With spin–orbit coupling a gap in r²SCAN is usually too narrow, so it needn't be nearer the real one than the gap without."], "caution": "Some of these results are doubtful; see the notes after them.", "values": {"formation_energy_eV_per_atom": -0.398, "energy_above_hull_meV_per_atom": 11, "cohesive_energy_eV_per_atom": 3.18, "band_gap_eV": 0.27, "gap_is_direct": false, "least_direct_gap_eV": 0.32, "density_g_per_cm3": 6.54, "volume_Å3_per_atom": 24.76, "magnetic_order": "none", "formation_energy_with_spin_orbit_eV_per_atom": -0.29, "band_gap_with_spin_orbit_eV": 0.0, "states_at_fermi_level_with_spin_orbit_per_eV_per_atom": null, "dimensions_of_bonding": 3, "is_polar": true, "nearest_neighbours_Å": {"Cu–S": 2.33, "Bi–S": 2.58}, "neighbours": {"Bi1": "6 S (2 at 2.80, 2 at 2.82 and 2 at 2.84 Å) [BiS₆ octahedron]", "Bi2": "6 S at 2.67 to 3.15 Å [BiS₆ octahedron, uneven bonds, angles 83 to 98°]", "Bi3": "5 S at 2.58 to 3.00 Å [1 more S at 3.45 Å]", "Cu": "4 S (2 at 2.33 and 2 at 2.36 Å) [CuS₄, with angles of 93, 107, 122 and 139°]", "S1": "3 Bi (1 at 2.70, 1 at 2.74 and 1 at 2.82 Å)", "S2 and S3": "1 Cu at 2.33 to 2.36 Å and 3 Bi at 2.58 to 3.00 Å", "S4": "5 Bi at 2.80 to 3.15 Å"}, "shortest_distances_of_other_pairs_Å": {"Bi–Cu": 3.67}, "lowest_mixture_of_other_formulas": [{"formula": "Bi2S3", "space_group": "Pnma", "share_of_atoms": 0.714, "formation_energy_eV_per_atom": -0.427, "structure_is_from": "the Materials Project"}, {"formula": "BiCuS2", "space_group": "Pnma", "share_of_atoms": 0.286, "formation_energy_eV_per_atom": -0.361, "structure_is_from": "the Materials Project"}], "energy_above_that_mixture_meV_per_atom": 11}, "structure": {"cell": {"a": 13.155, "b": 4.054, "c": 14.283, "beta": 114.47}, "sites": [["Bi", "2a", 0, 0, 0], ["Bi", "4c", 0.1561, 0.5033, 0.8447], ["Bi", "4c", 0.2154, 0.5461, 0.3655], ["Cu", "2b", 0, 0.7221, 0.5], ["S", "4c", 0.0061, 0.9959, 0.8052], ["S", "4c", 0.1259, 1.0018, 0.4523], ["S", "4c", 0.1424, 0.5185, 0.6531], ["S", "4c", 0.1631, 0.4933, 0.0681]], "relaxed_in": "r²SCAN", "before_relaxation": {"source": "a calculated one from the Materials Project", "space_group": "C2", "cell": {"a": 13.346, "b": 4.063, "c": 14.223, "beta": 114.84}, "sites": [["Bi", "2a", 0, 0, 0], ["Bi", "4c", 0.1561, 0.5017, 0.8468], ["Bi", "4c", 0.2145, 0.5099, 0.3644], ["Cu", "2b", 0, 0.6934, 0.5], ["S", "4c", 0.0071, 0.9994, 0.8039], ["S", "4c", 0.1256, 0.9782, 0.4507], ["S", "4c", 0.1438, 0.5016, 0.6532], ["S", "4c", 0.1625, 0.4981, 0.0716]]}}, "notes_on_the_results": {"notes": ["The values with spin–orbit coupling rest on a further run, with no atom moved. All the others leave it out. In our tests on four compounds of Pb, formation energies lay 0.12 eV per atom below measured enthalpies on average without the coupling, and 0.03 below with it. Its states at the Fermi level have no value with spin–orbit coupling, since the mesh of k-points doesn't resolve so few.", "With a gap as narrow as this crystal's, r²SCAN can put the wrong valley lowest, as it does in Ge.", "Through its 6 S, Bi1 shares edges with 8 Bi, and corners with 4 Bi (Bi–S–Bi 175 to 176°). Through its 6 S, Bi2 shares edges with 7 Bi, and corners with 4 Bi (Bi–S–Bi 109 to 176°) and 1 Cu. Through its 5 S, Bi3 shares edges with 4 Bi and 1 Cu, and corners with 2 Bi (Bi–S–Bi 109 to 110°) and 3 Cu. Through its 4 S, Cu shares edges with 2 Bi, and corners with 8 Bi.", "No moments survive from a start with parallel spins.", "The band gap is indirect, from a point near k = (0, 0.28, 0) to the zone-boundary point k = (1, 0, −0.5). The least direct gap lies at the zone-boundary point k = (1, 0, −0.5). Here k is in the reciprocal axes of the conventional cell.", "With spin–orbit coupling any gap is at most 0.01 eV."]}, "run_times": {"relaxation_and_ground_state": ["The learned potential PET-MAD, first guess at the structure, which DFT may not use (14 atoms): 13 s on 4 vCPUs (AMD EPYC).", "r²SCAN single point, 4 runs (14 atoms, 36 k-points): from 13 s (light settings) to 27 s (spin-polarised) on 4 vCPUs (AMD EPYC), summing to 81 s.", "r²SCAN single point, 2 runs (14 atoms): 12 s (135 k-points) and 13 s (192 k-points) on 16 vCPUs (AMD EPYC).", "r²SCAN relaxation (14 atoms, 64 k-points, 7 steps): 17 s on 16 vCPUs (AMD EPYC).", "r²SCAN single point with band energies, 2 runs (14 atoms, 100 k-points): 12 s (bands at 31 k-points) and 31 s (bands at 139 k-points) on 16 vCPUs (AMD EPYC).", "r²SCAN+SOC single point with band energies (14 atoms, 36 k-points, bands at 10 k-points): 26 s on 16 vCPUs (AMD EPYC).", "r²SCAN+SOC single point with density of states (14 atoms, 64 k-points, 512-point k-mesh for the density of states): 3.7 min on 16 vCPUs (AMD EPYC).", "Together these used 95 vCPU-minutes."]}}